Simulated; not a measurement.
{"formula": "NbRuCuSn", "space_group": "F-43m", "property": "effective masses", "method": {"name": "r²SCAN without spin–orbit coupling or phonons, as the bare bands' conductivity masses, averaged over each edge's carriers at 300 K", "program": "The DFT code and BoltzTraP2 26.3.1", "known_error": "We have no test on the edges of a gap that may lie between d levels, whose masses depend strongly on the functional."}, "notes": ["The distance to the next band is the least at one k-point, among the states within 0.1 eV of the edge.", "Spin–orbit coupling splits a degenerate valence top, and in our tests on nine cubic crystals made the holes' density-of-states mass 1.8 times lighter.", "The remaining notes are on the crystal's structure and ground state.", "In an intermetallic compound, boride, carbide or silicide of a transition metal, the gap in r²SCAN can be too wide as well as too narrow."], "caution": "Some of these results are doubtful; see the notes after them.", "structure": {"cell": {"a": 6.324}, "sites": [["Nb", "4a", 0, 0, 0], ["Ru", "4c", 0.25, 0.25, 0.25], ["Cu", "4d", 0.75, 0.75, 0.75], ["Sn", "4b", 0.5, 0.5, 0.5]], "relaxed_in": "r²SCAN", "starting_structure": "a calculated one from the Open Quantum Materials Database"}, "values": {"electron_mass_mₑ": 0.43, "electron_density_of_states_mass_mₑ": 0.87, "effective_density_of_conduction_states_at_300_K_per_cm3": 2e+19, "conduction_bottom_at": "X", "distance_to_the_next_conduction_band_eV": 0.36, "hole_mass_mₑ": 0.87, "hole_density_of_states_mass_mₑ": 3.4, "effective_density_of_valence_states_at_300_K_per_cm3": 1.6e+20, "valence_top_at": "L", "distance_to_the_next_valence_band_eV": 0.0}, "ground_state": {"method": "r²SCAN", "program": "dft", "energy_above_hull_meV_per_atom": 105, "magnetic_order": "none"}, "notes_on_the_results": {"notes": ["Two bands meet at the valence top, to within 5 meV.", "The gap of these bands, 0.20 eV, is well under HSE06's with spin–orbit coupling, 0.60, but HSE06 can overstate the gaps of such compounds, so either may be the nearer."]}, "run_times": {"this_property": ["r²SCAN single point with band energies, 6 runs (4 atoms, 7×7×7 k-mesh): from 6 s (bands at 35 k-points) to 20 s (bands at 320 k-points) on 4 vCPUs (AMD EPYC), summing to 66 s.", "BoltzTraP2, band interpolation and Boltzmann transport (4 atoms, 4 bands, 347 irreducible k-points): 24 s on 4 vCPUs (AMD EPYC).", "Together these used 6.0 vCPU-minutes."]}}